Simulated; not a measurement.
{"formula": "Dy4Co3Ga16", "space_group": "P4/mmm", "property": "plasma frequency and Fermi velocity", "method": {"name": "r²SCAN", "program": "Our DFT code and BoltzTraP2 26.3.1", "known_error": "In our tests on 28 metals, its plasma frequencies missed the measured ones by 13% in the median and were mostly too high, most of all in the magnets Fe and FeSn, at 1.7 and 2.6 times the measured."}, "notes": ["BoltzTraP2 interpolated the bands from 147 irreducible k-points. The sums over the Fermi surface are at 300 K, without spin–orbit coupling. The plasma frequency is Drude's, unscreened. All electrons are taken to have one mean free path λ, which isn't calculated. Correlations that make electrons heavier are left out.", "The remaining notes are on the crystal's structure and ground state.", "Dy is calculated as trivalent, with its 4f electrons held in the core, so their moment and levels are left out. Its PAW file is pslibrary's, regenerated with an added f projector that was set by agreement with VASP."], "values": {"plasma_frequency_eV": 2.74, "rms_fermi_velocity_1e5_m_per_s": 5.65, "resistivity_times_mean_free_path_1e-16_ohm_m2": 39.4, "lowest_plasma_frequency_eV": 1.56, "highest_plasma_frequency_eV": 3.17, "resistivity_times_mean_free_path_along_best_axis_1e-16_ohm_m2": 30.2, "resistivity_times_mean_free_path_along_worst_axis_1e-16_ohm_m2": 101}, "structure": {"cell": {"a": 5.965, "c": 10.986}, "sites": [["Dy", "4i", 0, 0.5, 0.1952], ["Co", "1a", 0, 0, 0], ["Co", "2e", 0, 0.5, 0.5], ["Ga", "2g", 0, 0, 0.219], ["Ga", "2h", 0.5, 0.5, 0.1934], ["Ga", "4j", 0.2808, 0.2808, 0], ["Ga", "8r", 0.2494, 0.2494, 0.385]], "relaxed_in": "r²SCAN", "starting_structure": "a calculated one from the Materials Project"}, "ground_state": {"method": "r²SCAN", "program": "our DFT code", "energy_above_hull_meV_per_atom": 0, "magnetic_order_without_4f_moments": "none"}, "notes_on_the_results": {"notes": ["The plasma frequency is 3.17 eV in the ab plane and 1.56 along c, with a root mean square of 2.74. On their own k-mesh, these sums have 0.15 states per eV and atom at the Fermi level.", "The resistivity times λ is 30.2 × 10⁻¹⁶ Ω m² in the ab plane and 101 along c, with a harmonic mean of 39.4."]}, "run_times": {"this_property": ["Our DFT code, r²SCAN single point with band energies, 5 runs (23 atoms, 128 k-points): from 18 s (bands at 30 k-points) to 91 s (bands at 320 k-points) on 16 vCPUs (AMD EPYC), summing to 3.4 min.", "BoltzTraP2, band interpolation and Boltzmann transport, 3 runs (23 atoms, 9 bands): from 3 s (30 irreducible k-points) to 3 s (147 irreducible k-points) on 4 vCPUs (AMD EPYC), summing to 9 s.", "Together these used 56 vCPU-minutes."]}}